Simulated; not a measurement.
{"property": "adsorption energy", "adsorbate": "SiF4", "adsorbate_name": "silicon tetrafluoride", "adsorbate_formula": "F4Si", "surface": "bare monoclinic ZrO₂(-111)", "series": ["Adsorption of the compounds SiX4 on bare monoclinic ZrO₂(-111), changing the ligands", "Adsorption of the compounds MF4 on bare monoclinic ZrO₂(-111), changing the central atom M", "Adsorption of SiF4 on bare oxides, changing the oxide", "Adsorption of SiF4 on monoclinic ZrO₂(-111), changing how the surface is ended"], "definition": "The energy of the slab with one adsorbate, less those of the relaxed clean slab and the free adsorbate, so that a negative one means binding. It has no zero-point, thermal or spin–orbit term.", "method": "Plane-wave PAW DFT in our DFT code, with a dipole correction and Gaussian smearing of 0.01 eV, extrapolated to none. r²SCAN+rVV10 relaxed the slabs at a cutoff of 570 eV with the Γ point. rev-vdW-DF2, RPBE-D3, HSE06-D3 and ωB97M-V are self-consistent single points on those structures, at 510 eV (570 for ωB97M-V). D3 is the dftd3 library's, with zero damping for RPBE and Becke–Johnson damping for HSE06. VASP 6.6.1 repeated the main single points at 600 eV, from two starts of the spins and with a free moment. The free adsorbate is in a box, at Γ. Our DFT code's cutoffs are the middle of a smooth edge, and its single points have its search for lower electronic states. The slab's runs have no spin, and that with the adsorbate was tested for a magnetic state.", "slab": "The slab was cut from the bulk crystal, with 3 trilayers, of which the lowest is held. Its back is bare and relaxed. Its cell has 72 O and 36 Zr, and one adsorbate on one side, which is 0.75 per nm².", "search": "The learned potential PET-MAD with D3 and another learned potential proposed poses from 208 starts and 48 further moves. DFT took a few steps in 12 trials, and went on to relax 5. The search was for the whole molecule, and didn't look for its reactions, whose products may lie much lower. Starts were put in contact, so a barrier may lie between the gas and a structure here.", "known_errors": "Against 25 measured energies of small molecules on bare MgO, TiO₂ and ZnO, r²SCAN+rVV10 passed our check. It missed them by 0.12 eV on average (20% of their mean), always binding too strongly, and changes between like cases by 0.08 eV (23%). The other methods' errors in the energies were 9% in rev-vdW-DF2, 17% in RPBE-D3, 24% in HSE06-D3 and 19% in ωB97M-V. None of those adsorbates had F or Si, so this case counts as unchecked. In 76 adsorptions of molecules on silicon and, less often, its oxide and nitride, mostly weak ones, the mean differences from our values corrected to CCSD(T) were 8% (0.05 eV) for r²SCAN+rVV10, 10% for rev-vdW-DF2, 12% for ωB97M-V, 15% for RPBE-D3 and 17% for HSE06-D3. In 70 random cases, two searches that were at least as thorough as this one differed by over 0.05 eV in five (by up to 1.2 eV, or about 50%), and in a sixth only one of them found a minimum with the molecule whole. So a lower structure is missed in a few per cent or more. In 25 cases, 1.3 to 2 times the area moved the energy by 0.02 eV on average (1%), and 0.19 at most. In 27 cases on nine crystalline faces, a slab half as thick again moved it by 0.01 eV on average (1%) and 0.08 at most, but on rutile TiO₂(110) the thickness moved it by up to 0.3 eV (12%).", "adsorption_energy_eV": {"r²SCAN+rVV10": -2.0, "rev-vdW-DF2": -1.58, "RPBE-D3": -1.22, "HSE06-D3": -1.97, "ωB97M-V": -2.09, "r²SCAN+rVV10 in VASP": -2.01}, "agreement": "The 5 functionals agree on the sign. They span 0.87 eV, or 43% of r²SCAN+rVV10's value.", "lower_product_from_another_start": {"about": "So in r²SCAN+rVV10 the whole adsorbate is at best metastable. The barrier to this wasn't calculated and may be high, and other products may lie lower.", "binding": "It is split into F3Si (bonded to the surface's O and Zr) and F (bonded to the surface's Zr). Within the adsorbate 1 Si–F bond opened.", "energy_from_the_same_zero_eV": {"r²SCAN+rVV10": -2.36, "rev-vdW-DF2": -1.96, "RPBE-D3": -1.65, "HSE06-D3": -2.23, "ωB97M-V": -2.46}}, "log10_of_the_desorption_rate_per_s": {"about": "Only an estimate, which takes the binding energy for the barrier. Its prefactor of 1e16 per second is assumed, and could be off by two or three powers of ten. Each 0.1 eV of error in the energy is about another, and r²SCAN+rVV10 mostly binds too strongly, so the true rate is probably higher, and may lie outside the range. A reaction may come first.", "150 °C": {"r²SCAN+rVV10": -8, "range_over_the_functionals": [-9, 1]}, "300 °C": {"r²SCAN+rVV10": -2, "range_over_the_functionals": [-2, 5]}}, "in_r²SCAN+rVV10": {"geometry": {"about": "A bond here is a distance within 0.4 Å of the sum of two covalent radii, or 0.3 Å with H.", "binding": "Its Si is bonded to 1 O of the surface; 2 of its F are each bonded to 1 Zr of the surface.", "bonds_to_the_surface": {"adsorbate Si (which had bonds to 4 F) to surface O (which had bonds to 2 Zr)": {"ang": [1.64], "bond_index_ICOBI": [0.75]}, "adsorbate F (which had bonds to 1 Si) to surface Zr (which had bonds to 6 O)": {"ang": [2.22, 2.35], "bond_index_ICOBI": [0.32, 0.22]}}, "height_of_its_lowest_F_over_the_outermost_O_ang": 0.83, "its_most_changed_bonds_free_and_adsorbed_ang": {"Si–F": [[1.559, 1.798], [1.559, 1.675], [1.559, 1.634], [1.559, 1.581]]}, "largest_move_in_the_slab_but_for_H_ang": {"O": 0.44}, "shortest_distance_to_its_periodic_images_ang": 8.72}, "parts_of_the_energy_eV": {"straining_the_slab": 1.3, "straining_the_adsorbate": 3.8, "joining_the_two_in_those_shapes": -7.1}, "rVV10's_term_within_the_whole_eV": -0.34, "bader_charges_e": {"net_on_the_adsorbate's_atoms": -0.04, "at_its_closest_bonds_before_and_after": {"adsorbate Si (which had bonds to 4 F)": [3.4, 3.38], "surface O (which had bonds to 2 Zr)": [-1.21, -1.52], "adsorbate F (which had bonds to 1 Si)": [-0.85, -0.83], "surface Zr (which had bonds to 6 O)": [2.65, 2.71]}}, "dipole_of_the_free_adsorbate_debye": 0.0, "shift_of_the_vacuum_level_on_adsorption_eV": 0.67, "vibrations": {"about": "Harmonic and unscaled. The slab is fixed but for atoms bonded to the adsorbate (unless 6.5 or more times as heavy as their partner), so some modes are partly the slab's. The zero-point change is with all of it fixed. The adsorbed list has only modes with over 12% of their kinetic energy on the adsorbate, so it may lack the Si–O stretching against the surface, in which mostly the slab's lighter atom moves. Modes against the surface are rough, and those under 100 cm⁻¹ aren't listed.", "free_per_cm": [1028, 1026, 1025, 790, 381, 380, 380, 260, 259], "adsorbed_per_cm": [995, 868, 779, 679, 570, 485, 470, 433, 426, 398, 303, 258, 240, 238, 191, 158, 143, 112], "change_of_zero_point_energy_on_adsorption_eV": 0.03}, "other_relaxed_structures": [{"binding": "2 of its F are each bonded to 1 Zr of the surface; its Si is bonded to 1 O of the surface.", "closest_bonds": ["adsorbate F (which had bonds to 1 Si) to surface Zr (which had bonds to 6 O), 2.19 Å", "adsorbate Si (which had bonds to 4 F) to surface O (which had bonds to 2 Zr), 1.68 Å"], "energy_from_the_same_zero_eV": -1.9}, {"binding": "Its Si is bonded to 1 O of the surface; 3 of its F are each bonded to 1 Zr of the surface.", "closest_bonds": ["adsorbate Si (which had bonds to 4 F) to surface O (which had bonds to 3 Zr), 1.70 Å", "adsorbate F (which had bonds to 1 Si) to surface Zr (which had bonds to 6 O), 2.29 Å"], "energy_from_the_same_zero_eV": -1.84}, {"binding": "2 of its F are each bonded to 1 Zr of the surface; its Si is bonded to 2 O of the surface.", "closest_bonds": ["adsorbate F (which had bonds to 1 Si) to surface Zr (which had bonds to 6 O), 2.14 Å", "adsorbate F (which had bonds to 1 Si) to surface Zr (which had bonds to 6 O), 2.18 Å"], "energy_from_the_same_zero_eV": -1.79}], "structure": {"about": "In Å, from the slab's nearest atom, with z along the outward normal.", "cell_ang": [[11.97, 0.0, 0.0], [-4.981, 11.115, 0.0], [0.0, 0.0, 26.0]], "adsorbate": ["Si 0.40 0.98 1.25", "F -1.32 1.51 1.12", "F 0.81 2.54 0.79", "F 0.12 0.70 2.78", "F 1.99 0.61 1.33"], "nearest_atoms_of_the_slab": ["O 0.00 0.00 0.00", "Zr -1.86 0.88 -0.94", "Zr 1.42 3.03 -1.42", "O -0.60 2.42 -1.40", "O -2.96 2.76 -0.55", "O 2.74 -1.07 -0.60", "O 3.38 2.63 -0.67", "O 0.28 4.79 -1.10", "Zr 3.91 0.57 -1.18", "O 1.86 1.01 -1.99", "O -2.99 -1.06 -0.56", "Zr 0.93 -0.99 -1.62", "Zr -1.75 4.26 -1.26"]}}, "orbital_levels_from_the_vacuum_eV": {"about": "A thin slab's edges differ from a thick crystal's, and may be those of either face. An empty level within 1.2 eV of the vacuum is left out.", "r²SCAN+rVV10": {"clean_slab_over_the_whole_zone": {"highest_filled": -6.85, "lowest_empty": -2.74}, "free_adsorbate": {"highest_filled": -11.15}, "with_the_adsorbate_on_the_mesh": {"highest_filled": -7.55, "lowest_empty": -3.37, "shares_of_those_on_the_adsorbate": [0.0, 0.0]}}, "HSE06": {"clean_slab_over_the_whole_zone": {"highest_filled": -7.54, "lowest_empty": -2.34}, "free_adsorbate": {"highest_filled": -12.4}, "with_the_adsorbate_on_the_mesh": {"highest_filled": -8.26, "lowest_empty": -2.99, "shares_of_those_on_the_adsorbate": [0.0, 0.0]}}}, "runs_below": "They are those on the slab with its adsorbate, and any that ran out of memory. The references' had like inputs, and are left out with their warnings. The first steps were stopped after six on purpose, which our DFT code can call a failure.", "run_times": ["relaxations with a learned potential, and not DFT (113 atoms): 28 s on one shared H100.", "search for poses with the learned potential PET-MAD-S 1.6.0 and D3 (113 atoms): 1,255 s on 16 vCPUs (AMD EPYC).", "r²SCAN+rVV10 first steps from several poses in our DFT code, 4 runs (113 atoms): 174 to 382 s each on 8 vCPUs (AMD EPYC).", "r²SCAN+rVV10 relaxation in our DFT code (113 atoms): 64 s on 8 vCPUs (AMD EPYC).", "r²SCAN+rVV10 forces at displaced structures, for vibrations, in our DFT code (113 atoms): 897 s on 8 vCPUs (AMD EPYC).", "r²SCAN+rVV10 single point in our DFT code, 5 runs (113 atoms): 197 to 554 s each on 8 vCPUs (AMD EPYC, Intel Xeon).", "rev-vdW-DF2 and RPBE single points in our DFT code, 2 runs (113 atoms): 59 to 147 s each on 8 vCPUs (AMD EPYC, Intel Xeon).", "HSE06 single point in our DFT code, 2 runs (113 atoms): 14 to 18 s each on one H200.", "ωB97M-V single point in our DFT code, 2 runs (113 atoms): 27 to 28 s each on one H200."]}